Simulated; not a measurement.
{"material": "amorphous Ge₃₇Sb₂₇S₃₆", "family": "infrared chalcogenide glasses", "design": {"base": "S", "second": "Sb", "second_percent": 27, "third": "Ge", "third_percent": 37, "fourth": null, "fourth_percent": 0}, "nominal_atomic_percent": {"Ge": 37.0, "S": 36.0, "Sb": 27.0}, "method": "One cell of this glass, which learned potentials quenched from the melt and DFT then relaxed. One cell's values scatter about the glass's. The melts were cooled under a load, which was chosen to bring six trial glasses near their measured densities. So fast a quench leaves more disorder than a real glass has, and the composition may really crystallise or unmix. VASP then calculated the cells in r²SCAN+rVV10 at one k-point, without spin. A cell counts as relaxed if no force is over 0.15 eV/Å. A learned potential proposes how the ions follow a strain or a field, and directions in which it slides are pinned. That can leave one cell's modulus a fifth too high. The moduli are Voigt's averages, an upper bound. Neighbours are counted within 0.4 Å of the sum of their covalent radii but not across four-membered rings, and their means are over the atoms. The mean bond length averages each kind of bond's median. The formation energy is from the elements' crystals and molecules, whose runs had their own cutoff and k-meshes, with no correction. The electrons' responses are plain r²SCAN's. The spectrum is of independent electrons on a finer mesh, with the empty bands raised by HSE06's shift. Tauc's line is fitted where α is 100,000 to 400,000 per cm. The index is at 1550 nm, from that spectrum alone. The index leaves out the defects' absorption, below the Tauc gap or under 0.25 eV in r²SCAN. A nearly gapless cell's index can be a fifth from the others'.", "check_against_measurements": {"summary": "Against measurements on chalcogenide films and glasses, this method's mean error, and its root-mean-square error in a change, were: density 3% low and 4% (32 cases, and 1 with no value); Young's modulus 14% low and 20% (32 cases); index 7% high and 11% (18 cases); dielectric constant κ 4% high and 24% (8 cases, and 2 with no value); Tauc gap 22% low and 29% (27 cases). Over amorphous materials of all sorts, they were 1% high and 2% for 50 bond lengths, and 1% high and 13% for 53 coordination numbers. Between like materials the Tauc gap did no better than predicting no change. There were too few cases to judge dielectric constant κ. No formation energy or thermal conductivity was compared.", "properties": {"density": {"bar": "met", "least_change_taken_as_resolved": "10%"}, "Young's modulus": {"bar": "missed, with an error in a change of 20%, against a bar of 13% and 44% for predicting no change", "least_change_taken_as_resolved": "22%"}, "refractive index": {"bar": "missed, with an error in a change of 11%, against a bar of 3.5% and 22% for predicting no change", "least_change_taken_as_resolved": "13%"}, "mean bond length": {"bar": "missed, with an error in a change of 2.7% among films, against a bar of 2% and 22% for predicting no change", "least_change_taken_as_resolved": "4%"}, "mean coordination number": {"bar": "missed, with an error in a change of 13% (15% among films), against a bar of 10% and 69% for predicting no change", "least_change_taken_as_resolved": "17%"}}, "failed": {"Tauc gap, between like materials": "an error in a change of 29%, against a bar of 9% and 24% for predicting no change"}}, "atoms_in_the_cell": {"Ge": 36, "S": 35, "Sb": 26}, "density_g_per_cm3": 4.464, "youngs_modulus_gpa": 34.825, "mean_coordination": 3.052, "mean_bond_length_angstrom": 2.505, "formation_energy_ev_per_atom": -0.071, "refractive_index": 3.968, "tauc_gap_ev": 0.634, "bulk_modulus_gpa": 23.051, "shear_modulus_gpa": 13.95, "hse06_gap_between_levels_at_gamma_ev": 0.73, "failures": ["It gave no response to a field. Its ε∞ was very uneven or far too large, as a level in the gap can make it, and is left out."], "structure_from_the_learned_potential": {"cubic_cell_side_angstrom": 13.718, "positions_angstrom": {"Ge": [[1.301, 0.994, 1.446], [5.886, 5.059, 8.296], [7.37, 1.438, 12.377], [12.078, 10.369, 8.176], [0.925, 0.979, 12.643], [7.93, 11.901, 4.626], [13.638, 2.202, 5.058], [7.121, 9.952, 5.856], [1.167, 5.076, 6.841], [4.153, 9.688, 1.093], [8.74, 3.809, 6.145], [12.13, 4.315, 12.147], [6.752, 10.852, 8.086], [8.622, 0.074, 7.237], [4.925, 10.995, 3.034], [6.203, 9.432, 13.338], [8.865, 6.35, 6.528], [8.748, 8.91, 13.284], [9.154, 8.607, 5.473], [9.606, 2.238, 1.094], [11.122, 13.354, 0.145], [0.585, 6.758, 12.215], [12.623, 1.928, 11.499], [5.435, 5.798, 4.868], [2.87, 3.686, 13.647], [11.161, 9.997, 5.878], [5.404, 3.808, 13.166], [1.385, 12.078, 3.717], [0.234, 13.243, 9.099], [8.66, 5.016, 0.225], [13.317, 10.324, 11.769], [5.23, 9.145, 4.597], [1.589, 13.256, 6.987], [1.031, 12.453, 11.327], [12.724, 3.913, 2.014], [4.651, 6.157, 11.204]], "S": [[2.683, 2.131, 11.871], [8.927, 0.163, 0.952], [13.129, 4.396, 5.621], [3.363, 11.809, 6.742], [0.112, 12.384, 5.532], [9.0, 4.046, 2.246], [3.865, 5.72, 9.036], [7.83, 1.22, 8.968], [11.853, 12.59, 8.562], [10.096, 2.633, 4.811], [2.753, 5.925, 12.591], [0.102, 12.968, 2.126], [2.907, 11.193, 13.687], [0.191, 6.996, 7.68], [5.999, 7.394, 3.371], [1.293, 8.764, 11.39], [7.004, 11.721, 2.579], [8.833, 11.724, 8.091], [0.929, 2.812, 2.869], [9.194, 3.098, 12.715], [11.745, 1.764, 1.37], [6.281, 2.093, 0.594], [6.458, 6.722, 6.817], [0.131, 4.124, 13.71], [6.117, 3.145, 11.078], [10.99, 0.418, 11.63], [6.57, 5.699, 0.081], [13.348, 1.804, 9.225], [3.486, 0.722, 1.767], [0.64, 10.412, 8.226], [13.4, 5.485, 10.622], [5.277, 3.26, 7.113], [9.666, 6.412, 8.58], [6.621, 11.639, 12.978], [7.005, 0.007, 5.644]], "Sb": [[6.423, 3.289, 4.926], [7.345, 8.829, 9.674], [1.044, 9.424, 3.41], [4.517, 12.889, 12.813], [1.965, 8.389, 8.558], [7.867, 5.028, 10.131], [1.82, 3.24, 8.755], [9.415, 3.079, 8.697], [4.93, 12.911, 8.322], [12.696, 7.155, 0.604], [4.913, 8.887, 11.085], [10.018, 7.866, 3.027], [2.718, 5.891, 4.682], [11.018, 0.789, 6.252], [2.418, 7.725, 1.609], [9.969, 10.311, 1.492], [10.247, 6.681, 12.626], [11.392, 8.996, 10.368], [3.536, 11.57, 10.502], [2.407, 1.906, 6.24], [2.826, 8.565, 5.621], [3.766, 13.274, 3.956], [12.775, 9.99, 0.715], [10.608, 12.227, 4.371], [9.109, 10.548, 11.216], [12.466, 8.053, 4.608]]}}, "structure_relaxed_by_dft": {"cubic_cell_side_angstrom": 13.693, "positions_angstrom": {"Ge": [[1.358, 1.309, 1.48], [5.812, 4.911, 8.306], [7.519, 1.298, 12.396], [12.143, 10.296, 8.228], [0.848, 1.105, 12.645], [7.964, 11.794, 4.662], [13.488, 2.215, 4.84], [7.137, 9.785, 5.833], [1.013, 5.04, 6.812], [4.037, 9.785, 1.056], [8.653, 3.659, 6.077], [12.062, 4.497, 11.818], [6.879, 10.684, 8.084], [8.708, 13.682, 7.295], [4.933, 10.921, 3.036], [6.08, 9.428, 13.355], [8.856, 6.186, 6.544], [8.639, 8.822, 13.4], [9.2, 8.46, 5.534], [9.574, 2.228, 1.146], [11.259, 13.446, 0.038], [0.699, 6.885, 12.17], [12.622, 2.065, 11.348], [5.367, 5.731, 4.904], [2.862, 3.683, 13.562], [11.188, 9.907, 5.917], [5.408, 3.664, 13.155], [1.359, 12.189, 3.671], [0.306, 13.285, 9.079], [8.652, 5.014, 0.258], [13.497, 10.441, 11.698], [5.136, 9.076, 4.65], [1.649, 13.237, 6.945], [1.2, 12.583, 11.353], [12.548, 4.047, 1.894], [4.665, 6.083, 11.18]], "S": [[2.643, 2.182, 11.792], [9.005, 0.107, 0.942], [12.905, 4.293, 5.712], [3.422, 11.788, 6.715], [0.205, 12.158, 5.59], [8.916, 4.027, 2.306], [3.806, 5.618, 9.05], [7.847, 1.148, 8.977], [11.907, 12.539, 8.581], [9.986, 2.443, 4.748], [2.816, 5.977, 12.656], [0.071, 13.345, 2.297], [2.787, 11.415, 0.108], [0.099, 7.003, 7.529], [5.969, 7.322, 3.429], [1.509, 8.896, 11.547], [7.028, 11.712, 2.611], [8.961, 11.592, 8.091], [0.879, 3.16, 2.826], [9.237, 3.104, 12.736], [11.709, 1.805, 1.506], [6.31, 1.953, 0.6], [6.436, 6.583, 6.867], [13.617, 4.206, 13.532], [6.094, 2.953, 11.068], [10.939, 0.582, 11.559], [6.505, 5.591, 0.117], [13.292, 1.834, 9.004], [3.522, 0.919, 1.871], [0.71, 10.331, 8.373], [13.556, 5.664, 10.5], [5.159, 3.128, 7.112], [9.674, 6.151, 8.585], [6.518, 11.643, 13.077], [7.059, 13.591, 5.72]], "Sb": [[6.271, 3.199, 4.892], [7.55, 8.782, 9.79], [0.586, 9.756, 2.797], [4.458, 12.896, 12.661], [2.044, 8.241, 8.363], [7.694, 4.868, 10.198], [1.83, 3.126, 8.575], [9.384, 3.117, 8.693], [5.071, 12.737, 8.351], [12.765, 7.181, 0.59], [4.989, 8.83, 11.018], [10.036, 7.791, 3.081], [2.664, 5.837, 4.771], [11.079, 0.712, 6.249], [2.329, 7.856, 1.734], [9.742, 10.297, 1.688], [10.279, 6.668, 12.579], [11.459, 9.083, 10.536], [3.578, 11.377, 10.417], [2.315, 1.91, 5.959], [2.594, 8.601, 5.457], [3.816, 13.226, 3.944], [12.473, 10.064, 0.542], [10.651, 12.137, 4.389], [9.107, 10.606, 11.387], [12.614, 8.117, 4.489]]}}, "run_times": ["melt and quench on a learned NEP in LAMMPS, and an anneal on PET-MAD-S 1.6, 6 runs (97 to 103 atoms): 1,452 to 1,551 s each on 4 vCPUs (AMD EPYC).", "r²SCAN+rVV10 relaxation in VASP, 6 runs (97 to 103 atoms): 533 to 1,646 s each on 16 vCPUs (AMD EPYC, Intel Xeon).", "r²SCAN response to a field in VASP, 3 runs (97 to 103 atoms): 1,510 to 6,209 s each on 16 vCPUs (AMD EPYC, Intel Xeon).", "r²SCAN+rVV10 elastic constants in VASP, 6 runs (97 to 103 atoms): 759 to 1,721 s each on 16 vCPUs (AMD EPYC, Intel Xeon).", "HSE06 levels in VASP, 4 runs (97 to 103 atoms): 152 to 240 s each on 16 vCPUs (AMD EPYC, Intel Xeon).", "r²SCAN optical spectrum in VASP, 4 runs (97 to 103 atoms): 553 to 773 s each on 16 vCPUs (AMD EPYC).", "r²SCAN+rVV10 force constants in VASP, 2 runs (97 to 103 atoms): 364 to 569 s each on 16 vCPUs (AMD EPYC, Intel Xeon).", "r²SCAN response to a field in VASP, with no result: 98 s on 16 vCPUs (AMD EPYC)."]}